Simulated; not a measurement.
{"formula": "CuC10N2H6I4Cl2", "space_group": "P-1", "property": "electric field gradients and quadrupole couplings", "method": {"name": "r²SCAN+rVV10", "program": "dft", "known_error": "In our tests on 74 crystals, none a known magnet or with a U, 83 quadrupole couplings lay typically 10% from the measured ones, but small ones can be far off, and in four salts with nearly degenerate d orbitals Fe's Mössbauer splittings were mostly 1.6 to 3 times too large."}, "notes": ["The gradients are for atoms at rest. Vzz is the tensor's principal value of largest size. A coupling is the size of eQVzz/h, for the isotope's tabulated quadrupole moment Q (Stone, IAEA, INDC(NDS)-0833, 2021). A site's number counts its element's sites in the structure's order.", "Spin–orbit coupling is left out, which can move the gradients at and beside I. In our tests it moved some heavy elements' by next to nothing, and Bi's in Bi₂Se₃ by over half.", "The gradients are those of the magnetic state, whose order, uneven filling of the orbitals or slight distortion can give a site a gradient or an asymmetry that the structure's symmetry forbids. Where it makes a site's atoms differ, the largest is given. An NQR line leaves out the hyperfine field of that order, which would split it.", "Our tests had no ²H, and no ¹⁴N in a molecule. Where water or a CH₃, NH₃ or NH₄ group turns, a measured coupling is an average, and can be far smaller.", "The remaining notes are on the crystal's structure and ground state.", "Without a U, the gap in r²SCAN+rVV10 of a compound with moments on an open d shell can be several times too narrow.", "r²SCAN+rVV10 can choose the wrong magnetic order, or give one to a crystal that really has none."], "caution": "Some of these results are doubtful; see the notes after them.", "structure": {"cell": {"a": 6.587, "b": 8.393, "c": 8.775, "alpha": 70.28, "beta": 72.81, "gamma": 88.94}, "sites": [["Cu", "1a", 0, 0, 0], ["C", "2i", 0.065, 0.3949, 0.1807], ["C", "2i", 0.1015, 0.2761, 0.0999], ["C", "2i", 0.1382, 0.6056, 0.7125], ["C", "2i", 0.2513, 0.8346, 0.7817], ["C", "2i", 0.2983, 0.7231, 0.693], ["N", "2i", 0.0539, 0.8345, 0.8825], ["H", "2i", 0.1687, 0.5148, 0.647], ["H", "2i", 0.1923, 0.4858, 0.1621], ["H", "2i", 0.3708, 0.9269, 0.7727], ["I", "2i", 0.407, 0.257, 0.9483], ["I", "2i", 0.3918, 0.2589, 0.4691], ["Cl", "2i", 0.0849, 0.811, 0.2268]], "relaxed_in": "r²SCAN+rVV10", "starting_structure": "a measured one from the Crystallography Open Database"}, "values": {"sites": {"Cu": {"Vzz_1e21_V_per_m2": -4.14, "asymmetry": 0.06, "Vzz_axis": "at 88° to its shortest bond (to N)", "isotope": "63Cu", "quadrupole_coupling_size_MHz": 22.0, "highest_NQR_line_MHz": 11.0}, "C1": {"Vzz_1e21_V_per_m2": 2.76, "asymmetry": 0.31}, "C2": {"Vzz_1e21_V_per_m2": -1.97, "asymmetry": 0.07}, "C3": {"Vzz_1e21_V_per_m2": 3.64, "asymmetry": 0.17}, "C4": {"Vzz_1e21_V_per_m2": -2.69, "asymmetry": 0.86}, "C5": {"Vzz_1e21_V_per_m2": -2.65, "asymmetry": 0.05}, "N": {"Vzz_1e21_V_per_m2": -5.16, "asymmetry": 0.2, "isotope": "14N", "quadrupole_coupling_size_MHz": 2.55, "highest_NQR_line_MHz": 2.04}, "H1": {"Vzz_1e21_V_per_m2": 2.81, "asymmetry": 0.04, "isotope": "2H", "quadrupole_coupling_size_MHz": 0.194, "highest_NQR_line_MHz": 0.148}, "H2": {"Vzz_1e21_V_per_m2": 2.84, "asymmetry": 0.06, "isotope": "2H", "quadrupole_coupling_size_MHz": 0.196, "highest_NQR_line_MHz": 0.15}, "H3": {"Vzz_1e21_V_per_m2": 2.78, "asymmetry": 0.1, "isotope": "2H", "quadrupole_coupling_size_MHz": 0.192, "highest_NQR_line_MHz": 0.149}, "I1": {"Vzz_1e21_V_per_m2": 114, "asymmetry": 0.03, "isotope": "127I", "quadrupole_coupling_size_MHz": 1889, "highest_NQR_line_MHz": 567}, "I2": {"Vzz_1e21_V_per_m2": 116, "asymmetry": 0.09, "isotope": "127I", "quadrupole_coupling_size_MHz": 1935, "highest_NQR_line_MHz": 579}, "Cl": {"Vzz_1e21_V_per_m2": 12.8, "asymmetry": 0.52, "isotope": "35Cl", "quadrupole_coupling_size_MHz": 25.2, "highest_NQR_line_MHz": 13.2}}}, "ground_state": {"method": "r²SCAN+rVV10", "program": "dft", "energy_above_hull_meV_per_atom": 318, "magnetic_order": "ferromagnetic", "kind_of_order_is_decided_in_this_method": false}, "notes_on_the_results": {"notes": ["By Löwdin's projections, Cu's d orbitals hold 9.40 electrons, and dxy + dx²−y² − (dxz + dyz)/2 − dz² is −0.50, with z along the axis of Vzz. These counts move charge from anions to cations, so they compare only between sites with like neighbours, and to about 0.03 electron. A positive imbalance makes Vzz more positive, but uneven p orbitals, which aren't counted, often outweigh it.", "Where the asymmetry is near 1, Vzz's sign and axis say little.", "The remaining notes are on the crystal's structure and ground state.", "The magnetic order is undecided, since the lowest states are too close to rank with confidence.", "The gap depends on the order: in r²SCAN+rVV10 and on the same k-points, another state, with opposed spins and no net moment, has a gap that is 0.08 eV wider."]}, "run_times": {"this_property": ["r²SCAN+rVV10 single point with electric field gradients (25 atoms, 96 k-points, spin-polarised): 76 s on 16 vCPUs (AMD EPYC).", "r²SCAN+rVV10 single point (25 atoms, 96 k-points, spin-polarised): 75 s on 16 vCPUs (AMD EPYC).", "Together these used 40 vCPU-minutes."]}}